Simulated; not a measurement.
{"formula": "BaCa2F8", "space_group": "C2/m", "property": "refractive index and optical absorption", "method": {"name": "r²SCAN by independent particles, moved to HSE06's gap, without excitons, local fields, phonons or spin–orbit coupling", "program": "dft", "known_error": "In our tests on 54 crystals with direct gaps over 1.2 eV, it missed the refractive index measured below the gap by 3% on average, while Abbe numbers were about a quarter too high, and absorption near the edge was often only half the measured."}, "notes": ["The onsets share the error of HSE06's gap. In our tests on 150 semiconductors to which it gave 1 to 4 eV, HSE06 missed the measured gap by 0.3 eV on average, and was up to about 1 eV too narrow in ionic ones.", "Coordinates of k are in the reciprocal axes of the conventional cell.", "The remaining notes are on the crystal's structure and ground state.", "The gap of a halide in r²SCAN is typically 25 to 35% too narrow, by our tests."], "caution": "Some of these results are doubtful; see the notes after them.", "structure": {"cell": {"a": 6.823, "b": 11.217, "c": 4.233, "beta": 90.22}, "sites": [["Ba", "2a", 0, 0, 0], ["Ca", "4h", 0, 0.2863, 0.5], ["F", "4g", 0, 0.2399, 0], ["F", "4i", 0.4325, 0, 0.8631], ["F", "8j", 0.2071, 0.1208, 0.4954]], "relaxed_in": "r²SCAN", "starting_structure": "a calculated one from the Alexandria database"}, "values": {"refractive_index_at_long_wavelengths": 1.62, "electronic_permittivity": 2.63, "refractive_index_at_589_nm": 1.72, "refractive_index_at_589_nm_by_polarisation": {"at 42° from a": 1.47, "along b": 1.62, "at 42° from c": 2.03}, "birefringence_at_long_wavelengths": 0.382, "birefringence_at_589_nm": 0.557, "abbe_number": 5.2, "onset_of_direct_absorption_at_1_per_μm_eV": 2.9, "onset_above_band_gap_eV": 0.07, "onset_of_direct_absorption_at_10_per_μm_eV": 2.94, "direct_absorption_at_589_nm_per_μm": 0, "efficiency_of_an_ideal_solar_cell_0.5_μm_thick_by_direct_absorption_percent": 5.6}, "ground_state": {"method": "r²SCAN", "program": "dft", "energy_above_hull_meV_per_atom": 87, "magnetic_order": "none"}, "notes_on_the_results": {"notes": ["Every transition is moved up by 1.50 eV, which makes the least direct gap 2.90 eV, as in HSE06. The band gap in HSE06 is 2.84 eV, and without phonons nothing is absorbed between the two.", "The transition across r²SCAN's least direct gap, at a point near k = (0.26, 0, 0.19), is weak: its Kane energy 2|p|²/m is 0.03 eV, as a mean over polarisations. No transition at that point up to 3.0 eV higher has a mean Kane energy of 1 eV. But absorption is strong just above that gap, so the transition across the least direct gap doesn't describe the edge.", "Some polarisation reaches 1 per μm at 2.90 eV, and at 3.32 eV all of them do, a spread of 0.41 eV. The first polarisation lies along b and the last at 44° from a, 90° apart.", "Up to 10 eV, the mean ε₂, smoothed by 0.1 eV, has a peak of 2.8 at 3.2 eV.", "Sunlight (AM1.5G) offers 2.8 mA/cm² above the band gap of 2.84 eV, of which a film 500 nm thick on a mirror, with no reflection at its front, absorbs 2.4 by direct transitions. With only the radiative loss of a perfect absorber with that gap, a film's efficiency would be 5.6%. That is as uncertain as the absorption near the edge.", "The shift exceeds the gap that it corrects, so the strength of the absorption near the edge is uncertain."]}, "run_times": {"this_property": ["HSE06 single point with band energies (11 atoms, 96 k-points, bands at 3 k-points): 30 s on 16 vCPUs (AMD EPYC).", "r²SCAN single point with independent-particle optics, 2 runs (11 atoms, 120 k-points): 16 s (1 k-point for the optics, 30 empty bands) and 8.9 min (50 empty bands, k·p interpolation between the k-points) on 4 vCPUs (AMD EPYC).", "Together these used 45 vCPU-minutes."]}}